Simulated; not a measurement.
{"case": "F as an interstitial at the interface of AlAs on GaAs(001)", "method": "The results below are calculated by density functional theory, and not measured. Each follows the name of its functional. The learned potential PET-MAD relaxed 119 starting structures. From its lowest, the roomiest holes, forms found in other regions and displacements of the best, r²SCAN in our DFT code (PAW, 500 eV, Gaussian smearing of 0.1 eV) relaxed 36 to 0.02 eV/Å on a shifted 3×3 k-mesh, and gave the listed sites' values on 7×7. The cell keeps the clean superlattice's size. HSE06, also in our DFT code, ran on the whole cell at r²SCAN's structures. Its value is its difference from r²SCAN on 2×2, added to r²SCAN's. Taking that on 2×2 with another shift instead moves the energies and shifts that are given by up to 0.04 eV. For 2 of HSE06's sites our DFT code warned that a state with a gap or unpaired electrons might lie lower, which wasn't pursued. Band edges are the bulk crystal's in the same functional, placed in the cell by the potential at its atoms. For the lower density, only each region's lowest site, and any undistorted rival of a distorted one, were relaxed again by r²SCAN in a wider cell, with spin where they had it and values on 4×4. The meshes leave a change of under about 0.03 eV between the densities unresolved. A site has spin only where a moment is given. Nothing has spin–orbit coupling.", "check_against_measurements": "Eight partition energies, of B, P and As between Si or Ge and SiGe and of Be and Zn at junctions on GaAs and InP, were compared with values worked out from measured concentrations, after scaling to the measured alloy where that differed. r²SCAN had the preferred side right in all eight and missed them by 0.05 eV (root mean square), and HSE06 by 0.07 eV, against 0.12 eV for guessing no preference. Arsenic was tested only against Ge, and the values on Si are means over two ordered alloys, of which that with 25% Ge gave P no preference. No measurement tested the segregation energies to the interface itself, the shifts, the offsets, any interstitial, any other dopant or host, or any other sort of junction.", "numerical_checks": "In 13 cases at such junctions, r²SCAN single points in VASP came within 0.02 eV of our DFT code's for one segregation energy each and any shift, and a finer k-mesh moved those by up to 0.02 eV. A longer search found no lower site for that energy. In eight more, with Li, Na, Cu, Br, Tl, Pb, Sc and Cd, r²SCAN in VASP came within 0.03 eV.", "limits": "This is one ordered interface at 0 K, with one dopant atom in each cell. It has no steps, dislocations, vacancies, clusters or second phases, which can dominate a real sample, and nothing tests whether so much of the dopant would dissolve.", "interface": "Calculated figures here are r²SCAN's, unless another method is named. The cell is a coherent (001) superlattice of 28 Å of GaAs and 28 Å of AlAs, in the zinc-blende structure, at r²SCAN's lattice constant of GaAs (a = 5.667 Å). The AlAs is compressed by 0.2% in the plane. The two crystals share a plane of As at each interface, which is counted with the crystal below it. The atoms and the period were relaxed in r²SCAN from the ideal lattice's sites. No intermixed or stepped interface was tried, and there are no dislocations.", "definitions": "The segregation energy is that of the cell with F on the lowest site found at the interface, less that with it on the lowest found in one side's interior, both as an interstitial. It is negative where the dopant prefers the interface, which reaches from about 3.6 Å under the boundary to 3.6 Å over it. The boundary is the height at which GaAs, below, meets AlAs. The energies in sites count from that lowest site at the interface. Every cell is neutral and has one dopant, so in an interior too the dopants form a sheet. Its carriers can pass to the other side, 1 to 2 nm away, so that reference isn't a bulk crystal's at a set Fermi level. The shift is the rise that the dopant gives to the bands of AlAs against those of GaAs, from the electrostatic potential at each side's deep atoms, followed along its slope to the boundary. Only one of the cell's two interfaces is doped. An offset is the edge of AlAs less that of GaAs. It wasn't tried in place of Ga, As or Al, where it may lie lower.", "dopant_density_in_1e14_per_cm2": 1.56, "segregation_energy_eV": {"from the interior of GaAs": {"r2SCAN": -0.8, "HSE06": -0.82}, "from the interior of AlAs": {"r2SCAN": -0.12, "HSE06": -0.11}}, "band_offset_shift_eV": {"r2SCAN": null, "HSE06": null}, "lowest_site_at_the_interface": {"relaxed_in": "r2SCAN", "place": "the interface", "sort": "as an interstitial", "height_over_the_boundary_A": 2.5, "neighbours": "2 Al at 1.94 Å"}, "partition_energy_eV": {"inside AlAs less inside GaAs": {"r2SCAN": -0.68, "HSE06": -0.71}}, "band_offsets_eV": {"r2SCAN": {"clean": {"valence": -0.5, "conduction": 0.34}}, "HSE06": {"clean": {"valence": -0.5, "conduction": 0.22}}}, "at_a_lower_density_in_r2SCAN": {"dopant_density_in_1e14_per_cm2": 0.78, "segregation_energy_eV": {"from the interior of GaAs": -0.82, "from the interior of AlAs": -0.15}, "band_offset_shift_eV": null, "neighbours_at_the_interface": "2 Al at 1.94 Å"}, "sites": [{"relaxed_in": "r2SCAN", "place": "the interior of GaAs", "sort": "as an interstitial", "height_over_the_boundary_A": -14.2, "neighbours": "4 Ga at 2.21 to 2.47 Å", "counts_as_the_interface": false, "energy_eV": {"r2SCAN": 0.8, "HSE06": 0.82}}, {"relaxed_in": "r2SCAN", "place": "the interface", "sort": "as an interstitial", "height_over_the_boundary_A": -2.9, "neighbours": "4 Ga at 2.11 to 2.44 Å", "counts_as_the_interface": true, "energy_eV": {"r2SCAN": 0.87}, "band_offset_shift_eV": {"r2SCAN": null}}, {"relaxed_in": "r2SCAN", "place": "the interface", "sort": "as an interstitial", "height_over_the_boundary_A": 0.4, "neighbours": "2 Al at 1.92 to 1.93 Å", "counts_as_the_interface": true, "energy_eV": {"r2SCAN": 0.1}, "band_offset_shift_eV": {"r2SCAN": null}}, {"relaxed_in": "r2SCAN", "place": "the interface", "sort": "as an interstitial", "height_over_the_boundary_A": 2.5, "neighbours": "2 Al at 1.94 Å", "counts_as_the_interface": true, "energy_eV": {"r2SCAN": 0.0, "HSE06": 0.0}, "band_offset_shift_eV": {"r2SCAN": null, "HSE06": null}}, {"relaxed_in": "r2SCAN", "place": "the interface", "sort": "as an interstitial", "height_over_the_boundary_A": 2.8, "neighbours": "2 Al at 1.90 to 1.93 Å", "counts_as_the_interface": true, "energy_eV": {"r2SCAN": 0.01, "HSE06": -0.01}, "band_offset_shift_eV": {"r2SCAN": null, "HSE06": null}}, {"relaxed_in": "r2SCAN", "place": "the interior of AlAs", "sort": "as an interstitial", "height_over_the_boundary_A": 11.4, "neighbours": "2 Al at 1.91 Å", "counts_as_the_interface": false, "energy_eV": {"r2SCAN": 0.12, "HSE06": 0.11}}, {"relaxed_in": "r2SCAN", "place": "the interior of AlAs", "sort": "as an interstitial", "height_over_the_boundary_A": 14.2, "neighbours": "2 Al at 1.91 Å", "counts_as_the_interface": false, "energy_eV": {"r2SCAN": 0.13}}], "change_in_an_electrons_potential_energy": {"about": "In r²SCAN, with the dopant on that lowest site: the median over the other atoms in slices of 4 Å, against the deep atoms of GaAs.", "height_over_the_boundary_A": [-25, -22, -18, -14, -10, -6, -2, 1, 6, 10, 14, 18, 22, 26, 28], "eV": [0.05, 0.02, 0.0, -0.01, 0.01, 0.08, 0.24, 0.44, 0.52, 0.42, 0.33, 0.25, 0.19, 0.13, 0.08]}, "why_null": ["For r²SCAN's shift, HSE06's shift, the lower density's shift and a shift in sites: the doped cell has a partly filled band or bent bands, so that the shift depends on where it's read."], "structures": {"about": "Cartesian positions in Å, both relaxed in r²SCAN. The doped one has the lowest site at the interface, and began from PET-MAD's relaxed structure. Atoms count from 1.", "cell": [[8.0147, 0.0, 0.0], [0.0, 8.0147, 0.0], [0.0, 0.0, 56.7718]], "boundary_z": 27.62, "clean": ["Ga -0.001 -0.002 0.704", "Ga -0.001 4.006 0.704", "Ga 4.006 -0.002 0.704", "Ga 4.007 4.006 0.704", "As 2.003 -0.002 2.121", "As 2.003 4.005 2.121", "As 6.010 -0.002 2.120", "As 6.010 4.005 2.121", "Ga 2.002 2.001 3.537", "Ga 2.002 6.009 3.536", "Ga 6.009 2.002 3.537", "Ga 6.010 6.009 3.536", "As -0.002 2.002 4.952", "As -0.002 6.009 4.953", "As 4.005 2.003 4.953", "As 4.006 6.010 4.952", "Ga -0.002 -0.002 6.369", "Ga -0.003 4.005 6.369", "Ga 4.004 -0.001 6.369", "Ga 4.004 4.007 6.369", "As 2.001 0.000 7.786", "As 2.001 4.007 7.786", "As 6.008 0.000 7.785", "As 6.008 4.008 7.785", "Ga 1.999 2.004 9.203", "Ga 2.000 6.011 9.202", "Ga 6.006 2.004 9.202", "Ga 6.007 6.011 9.202", "As -0.005 2.006 10.618", "As -0.004 6.013 10.618", "As 4.003 2.006 10.619", "As 4.004 6.014 10.618", "Ga -0.006 0.002 12.034", "Ga -0.006 4.010 12.035", "Ga 4.001 0.003 12.035", "Ga 4.001 4.011 12.035", "As 1.997 0.006 13.452", "As 1.998 4.013 13.452", "As 6.005 0.006 13.451", "As 6.005 4.013 13.451", "Ga 1.996 2.009 14.869", "Ga 1.997 6.017 14.868", "Ga 6.003 2.010 14.867", "Ga 6.005 6.017 14.868", "As -0.009 2.012 16.284", "As -0.007 6.018 16.284", "As 4.000 2.010 16.284", "As 4.001 6.019 16.284", "Ga -0.007 0.007 17.700", "Ga -0.007 4.015 17.701", "Ga 4.000 0.007 17.702", "Ga 4.000 4.014 17.700", "As 1.996 0.008 19.118", "As 1.997 4.015 19.118", "As 6.005 0.008 19.117", "As 6.003 4.016 19.117", "Ga 1.999 2.011 20.534", "Ga 1.999 6.019 20.534", "Ga 6.005 2.012 20.533", "Ga 6.006 6.020 20.534", "As -0.005 2.010 21.950", "As -0.005 6.018 21.950", "As 4.003 2.010 21.950", "As 4.003 6.017 21.951", "Ga -0.002 0.006 23.367", "Ga -0.002 4.014 23.366", "Ga 4.005 0.006 23.367", "Ga 4.005 4.013 23.367", "As 2.002 0.004 24.782", "As 2.001 4.011 24.782", "As 6.009 0.003 24.782", "As 6.009 4.012 24.782", "Ga 2.006 2.007 26.199", "Ga 2.006 6.014 26.198", "Ga 6.014 2.007 26.198", "Ga 6.013 6.014 26.199", "As 0.002 2.005 27.621", "As 0.003 6.012 27.620", "As 4.010 2.005 27.621", "As 4.009 6.013 27.621", "Al 0.005 0.001 29.037", "Al 0.005 4.009 29.037", "Al 4.012 0.001 29.038", "Al 4.012 4.008 29.037", "As 2.008 -0.002 30.459", "As 2.008 4.005 30.459", "As 6.016 -0.002 30.459", "As 6.016 4.006 30.459", "Al 2.010 2.001 31.881", "Al 2.010 6.008 31.881", "Al 6.017 2.002 31.881", "Al 6.017 6.009 31.881", "As 0.006 2.000 33.304", "As 0.006 6.007 33.303", "As 4.014 1.999 33.304", "As 4.014 6.007 33.304", "Al 0.007 -0.004 34.725", "Al 0.006 4.004 34.726", "Al 4.014 -0.004 34.726", "Al 4.013 4.003 34.726", "As 2.010 -0.005 36.148", "As 2.010 4.002 36.148", "As 6.018 -0.005 36.148", "As 6.017 4.002 36.148", "Al 2.009 1.999 37.570", "Al 2.009 6.006 37.570", "Al 6.017 1.998 37.570", "Al 6.016 6.006 37.570", "As 0.005 1.999 38.992", "As 0.005 6.006 38.992", "As 4.013 1.999 38.992", "As 4.012 6.006 38.992", "Al 0.003 -0.005 40.415", "Al 0.003 4.003 40.414", "Al 4.011 -0.005 40.414", "Al 4.011 4.002 40.414", "As 2.007 -0.004 41.837", "As 2.007 4.003 41.836", "As 6.014 -0.004 41.837", "As 6.014 4.003 41.836", "Al 2.005 1.999 43.259", "Al 2.005 6.006 43.259", "Al 6.012 2.000 43.259", "Al 6.012 6.007 43.259", "As 0.001 2.001 44.681", "As 0.001 6.008 44.681", "As 4.009 2.000 44.681", "As 4.009 6.008 44.681", "Al -0.001 -0.003 46.103", "Al -0.001 4.005 46.103", "Al 4.007 -0.003 46.103", "Al 4.007 4.004 46.103", "As 2.002 -0.001 47.525", "As 2.003 4.005 47.525", "As 6.011 -0.002 47.526", "As 6.010 4.006 47.525", "Al 2.002 2.002 48.948", "Al 2.002 6.009 48.947", "Al 6.009 2.002 48.948", "Al 6.010 6.010 48.948", "As -0.002 2.003 50.370", "As -0.001 6.010 50.370", "As 4.006 2.003 50.370", "As 4.006 6.010 50.370", "Al -0.001 -0.001 51.793", "Al -0.001 4.007 51.792", "Al 4.006 -0.001 51.792", "Al 4.006 4.007 51.792", "As 2.002 -0.001 53.215", "As 2.002 4.007 53.215", "As 6.009 -0.001 53.215", "As 6.010 4.006 53.215", "Al 2.002 2.003 54.637", "Al 2.002 6.010 54.637", "Al 6.010 2.003 54.637", "Al 6.010 6.010 54.637", "As -0.002 2.002 56.054", "As -0.001 6.009 56.054", "As 4.006 2.002 56.054", "As 4.006 6.010 56.054"], "doped": ["Ga -0.005 0.023 0.708", "Ga -0.005 4.030 0.708", "Ga 4.003 0.023 0.708", "Ga 4.003 4.030 0.708", "As 1.999 0.023 2.126", "As 1.999 4.031 2.126", "As 6.006 0.023 2.126", "As 6.006 4.031 2.126", "Ga 1.999 2.027 3.538", "Ga 1.999 6.034 3.538", "Ga 6.006 2.027 3.538", "Ga 6.006 6.034 3.538", "As -0.005 2.027 4.956", "As -0.005 6.034 4.956", "As 4.003 2.027 4.956", "As 4.003 6.034 4.956", "Ga -0.005 0.023 6.369", "Ga -0.005 4.031 6.369", "Ga 4.003 0.024 6.369", "Ga 4.003 4.030 6.369", "As 1.999 0.024 7.787", "As 1.999 4.031 7.787", "As 6.006 0.024 7.787", "As 6.006 4.031 7.787", "Ga 1.999 2.027 9.201", "Ga 1.999 6.035 9.200", "Ga 6.006 2.027 9.201", "Ga 6.006 6.035 9.200", "As -0.005 2.027 10.619", "As -0.005 6.035 10.617", "As 4.002 2.027 10.619", "As 4.002 6.035 10.617", "Ga -0.005 0.023 12.032", "Ga -0.005 4.032 12.032", "Ga 4.002 0.023 12.032", "Ga 4.002 4.032 12.032", "As 1.998 0.022 13.449", "As 1.998 4.033 13.449", "As 6.006 0.022 13.449", "As 6.006 4.033 13.449", "Ga 1.997 2.028 14.861", "Ga 1.999 6.035 14.867", "Ga 6.007 2.028 14.861", "Ga 6.005 6.035 14.867", "As -0.005 2.028 16.278", "As -0.005 6.035 16.283", "As 4.002 2.027 16.273", "As 4.002 6.035 16.285", "Ga -0.005 0.026 17.698", "Ga -0.005 4.030 17.698", "Ga 4.002 0.030 17.696", "Ga 4.002 4.025 17.696", "As 1.999 0.031 19.109", "As 1.999 4.025 19.109", "As 6.005 0.031 19.109", "As 6.005 4.025 19.109", "Ga 1.993 2.028 20.543", "Ga 2.008 6.035 20.516", "Ga 6.011 2.028 20.543", "Ga 5.995 6.035 20.516", "As -0.006 2.028 21.965", "As -0.006 6.035 21.900", "As 4.002 2.028 21.946", "As 4.002 6.035 21.936", "Ga -0.006 -0.012 23.357", "Ga -0.006 4.068 23.357", "Ga 4.002 0.023 23.369", "Ga 4.001 4.033 23.370", "As 1.992 -0.017 24.763", "As 1.992 4.073 24.763", "As 6.011 -0.017 24.763", "As 6.011 4.073 24.763", "Ga 1.951 2.028 26.115", "Ga 2.083 6.036 26.287", "Ga 6.051 2.029 26.116", "Ga 5.919 6.036 26.287", "As -0.006 2.028 27.605", "As -0.006 6.036 27.580", "As 4.001 2.028 27.380", "As 4.001 6.036 27.806", "Al -0.006 -0.002 29.030", "Al -0.005 4.058 29.030", "Al 4.002 0.324 29.215", "Al 4.002 3.729 29.216", "As 1.931 -0.011 30.495", "As 1.931 4.066 30.495", "As 6.073 -0.012 30.494", "As 6.073 4.067 30.494", "Al 1.978 2.027 31.890", "Al 1.968 6.035 31.923", "Al 6.022 2.028 31.889", "Al 6.036 6.035 31.924", "As -0.007 2.027 33.353", "As -0.005 6.035 33.379", "As 4.001 2.027 33.322", "As 4.002 6.035 33.318", "Al -0.006 0.035 34.772", "Al -0.005 4.020 34.772", "Al 4.002 0.029 34.743", "Al 4.002 4.026 34.743", "As 2.006 0.023 36.184", "As 2.006 4.031 36.184", "As 5.998 0.023 36.184", "As 5.998 4.031 36.184", "Al 2.004 2.027 37.599", "Al 2.001 6.035 37.599", "Al 6.000 2.027 37.599", "Al 6.003 6.034 37.599", "As -0.005 2.027 39.019", "As -0.005 6.035 39.021", "As 4.002 2.027 39.029", "As 4.002 6.035 39.027", "Al -0.005 0.024 40.437", "Al -0.005 4.030 40.437", "Al 4.002 0.023 40.443", "Al 4.002 4.031 40.443", "As 1.997 0.024 41.865", "As 1.997 4.031 41.865", "As 6.007 0.023 41.865", "As 6.007 4.031 41.865", "Al 1.997 2.027 43.281", "Al 1.997 6.035 43.282", "Al 6.006 2.027 43.281", "Al 6.007 6.034 43.282", "As -0.005 2.027 44.706", "As -0.005 6.035 44.707", "As 4.002 2.027 44.705", "As 4.002 6.035 44.705", "Al -0.005 0.024 46.123", "Al -0.005 4.031 46.123", "Al 4.002 0.023 46.122", "Al 4.002 4.031 46.122", "As 1.999 0.023 47.546", "As 1.999 4.031 47.546", "As 6.005 0.023 47.546", "As 6.005 4.031 47.546", "Al 1.999 2.027 48.963", "Al 1.999 6.034 48.963", "Al 6.006 2.027 48.963", "Al 6.006 6.034 48.963", "As -0.005 2.027 50.387", "As -0.005 6.034 50.387", "As 4.002 2.027 50.387", "As 4.002 6.034 50.387", "Al -0.005 0.023 51.803", "Al -0.005 4.031 51.803", "Al 4.002 0.023 51.804", "Al 4.002 4.031 51.804", "As 1.999 0.023 53.228", "As 1.999 4.031 53.228", "As 6.006 0.023 53.228", "As 6.006 4.031 53.228", "Al 1.999 2.027 54.644", "Al 1.999 6.034 54.644", "Al 6.006 2.027 54.644", "Al 6.006 6.034 54.644", "As -0.005 2.027 56.063", "As -0.005 6.034 56.063", "As 4.003 2.027 56.063", "As 4.003 6.034 56.063", "F 4.003 2.028 30.141"]}, "run_times": ["r²SCAN relaxation in our DFT code, 31 runs (160 to 161 atoms): 205 to 1,280 s each on 16 vCPUs (AMD EPYC, Intel Xeon).", "search of the dopant's sites with the learned potential PET-MAD (160 atoms): 314 s on 16 vCPUs (AMD EPYC).", "r²SCAN relaxation in our DFT code, 10 runs (161 to 321 atoms): 137 to 2,082 s each on 32 vCPUs (AMD EPYC).", "r²SCAN single point in our DFT code, 15 runs (160 to 161 atoms): 116 to 416 s each on 32 vCPUs (AMD EPYC, Intel Xeon).", "HSE06 single point in our DFT code (160 atoms): 223 s on 60 vCPUs (Intel Xeon).", "HSE06 single point in our DFT code, 9 runs (160 to 161 atoms): 149 to 223 s each on 32 vCPUs (AMD EPYC).", "r²SCAN single point in our DFT code, 10 runs (160 to 161 atoms): 61 to 103 s each on 16 vCPUs (AMD EPYC).", "r²SCAN single point in our DFT code, 4 runs (320 to 321 atoms): 325 to 700 s each on 60 vCPUs (Intel Xeon).", "r²SCAN band edges of a bulk crystal in our DFT code, 4 runs (2 atoms): 2 to 7 s each on 16 vCPUs (AMD EPYC).", "HSE06 band edges of a bulk crystal in our DFT code, 2 runs (2 atoms): 8 to 9 s each on 16 vCPUs (AMD EPYC)."]}